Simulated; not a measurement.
{"formula": "Y3Rh2Si3", "space_group": "Cmcm", "property": "orbital make-up of the electronic states", "method": {"name": "r²SCAN, with Löwdin's projections of the states", "program": "our DFT code", "known_error": "In our tests on 61 crystals, our DFT code and VASP agreed within 0.05 eV on a centre and 1 point on a share nine times in ten, but another choice of orbitals often changes a share by 10 to 60% of itself, and typically moves a centre by 0.1 eV, or by 0.3 for an early metal's d and 0.7 for a metal's p."}, "notes": ["Our DFT code projects the states on free atoms' orbitals, made orthogonal by Löwdin's method, and our own script averages over energy, so counts and shares are approximate.", "A shell's centre is the mean energy of the middle 80% of its filled states, over all its element's atoms, and its marks are the means around their 10% and 90% points. Its count includes its share of the bonds, so a formally empty shell has one too.", "Energies are from the Fermi level, and states are counted down to −12 eV, or −17 for Y 4d and Si 3p. A shell may have gaps between its marks, so its centre is a mean and needn't be a level. Weight in a distant band can pull a mark far out, and the centre too.", "Densities of states are of both spins, and are converged to about 5%, except beside narrow peaks and in dips. Those at the Fermi level are averaged over about 0.1 eV, so beside a steep edge they take in its tail.", "The rest of the states lies in shells that aren't named, such as most elements' outer s, or in no orbital, as between the atoms. Most metals' empty p shells aren't projected on, so their neighbours' counts and shares take in part of that weight.", "The d shell of Y is wide enough to take in part of the neighbours' states, so its weight in the filled states and at the Fermi level can be too high."], "structure": {"cell": {"a": 4.177, "b": 10.655, "c": 13.749}, "sites": [["Y", "4c", 0, 0.1445, 0.25], ["Y", "8f", 0, 0.4203, 0.1136], ["Rh", "8f", 0, 0.2854, 0.5794], ["Si", "4c", 0, 0.8361, 0.25], ["Si", "8f", 0, 0.1117, 0.0396]], "relaxed_in": "r²SCAN", "starting_structure": "a calculated one from the Materials Project"}, "values": {"filled_shells": {"Y 4d": {"electrons_per_atom": 2.1, "centre_eV": -2.48, "lower_mark_eV": -6.9, "upper_mark_eV": -0.4}, "Rh 4d": {"electrons_per_atom": 8.4, "centre_eV": -2.97, "lower_mark_eV": -4.7, "upper_mark_eV": -1.3}, "Si 3p": {"electrons_per_atom": 2.9, "centre_eV": -3.0, "lower_mark_eV": -5.2, "upper_mark_eV": -0.8}}, "states_at_the_fermi_level_per_eV_per_atom": 0.47, "mean_states_per_eV_per_atom_in_ranges_from_the_fermi_level": {"−1.5 to 0 eV": 0.59, "−0.3 to 0 eV": 0.46, "0 to 0.3 eV": 0.51, "0 to 1.5 eV": 0.5}, "shares_at_the_fermi_level_percent": {"Y 4d": 40, "Rh 4d": 30, "Si 3p": 23, "the rest": 7}, "states_at_the_fermi_level_per_eV_per_atom_of_its_element": {"Y 4d": 0.51, "Rh 4d": 0.57, "Si 3p": 0.29}}, "ground_state": {"method": "r²SCAN", "program": "our DFT code", "energy_above_hull_meV_per_atom": 5, "magnetic_order": "none"}, "notes_on_the_results": {"notes": ["Within 1.5 eV of the Fermi level the density of states, per eV and atom and averaged over about 0.1 eV, is highest (0.86) at +0.45 eV. It stays above half of that from −0.53 to +0.88 eV. Within 1.5 eV of the Fermi level it is lowest (0.28) at the upper end of that range."]}, "run_times": {"this_property": ["Our DFT code, r²SCAN single point with density of states (16 atoms, 243 k-points, 1,445-point k-mesh for the density of states): 47 s on 16 vCPUs (AMD EPYC)."]}}